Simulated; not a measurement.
{"formula": "Ba2SeF2", "space_group": "I4/mmm", "property": "effective masses", "method": {"name": "r²SCAN+rVV10 without spin–orbit coupling or phonons, as the bare bands' conductivity masses, averaged over each edge's carriers at 300 K", "program": "The DFT code and BoltzTraP2 26.3.1", "known_error": "In our tests against HSE06 with spin–orbit coupling, r²SCAN's mean masses were 8% off for the electrons of 12 semiconductors and 13% off for the holes of nine, which were mostly too light."}, "notes": ["A carrier's mass is the harmonic mean over directions.", "The distance to the next band is the least at one k-point, among the states within 0.1 eV of the edge.", "Spin–orbit coupling splits a degenerate valence top, and can make the holes' density-of-states mass lighter.", "Values are capped at 50 mₑ. A heavier mass is only rough, and the interpolation's noise can make it far too light.", "Coordinates of k are in the reciprocal axes of the conventional cell.", "The remaining notes are on the crystal's structure and ground state.", "The gap in r²SCAN+rVV10 is typically 20 to 30% too narrow, by our tests."], "structure": {"cell": {"a": 4.185, "c": 13.693}, "sites": [["Ba", "4e", 0, 0, 0.3646], ["Se", "2a", 0, 0, 0], ["F", "4d", 0, 0.5, 0.25]], "relaxed_in": "r²SCAN+rVV10", "starting_structure": "a calculated one from the Alexandria database"}, "values": {"electron_mass_mₑ": 0.92, "electron_masses_by_direction_mₑ": {"in the ab plane": 1.1, "along c": 0.73}, "electron_density_of_states_mass_mₑ": 0.9, "effective_density_of_conduction_states_at_300_K_per_cm3": 2.2e+19, "conduction_bottom_at": "zone-boundary point k = (0, 0, 1)", "distance_to_the_next_conduction_band_eV": 0.17, "hole_mass_mₑ": 1.2, "hole_masses_by_direction_mₑ": {"in the ab plane": 0.79, "along c": "over 50"}, "hole_density_of_states_mass_mₑ": 8.1, "effective_density_of_valence_states_at_300_K_per_cm3": 5.7e+20, "valence_top_at": "Γ", "distance_to_the_next_valence_band_eV": 0.0}, "ground_state": {"method": "r²SCAN+rVV10", "program": "dft", "energy_above_hull_meV_per_atom": 15, "magnetic_order": "none"}, "notes_on_the_results": {"notes": ["The valence band comes within 0.02 eV of its top at the zone-boundary point k = (0, 0, 1) too.", "Holes, whose edge lies at Γ: 0.79 mₑ in the ab plane and 120 along c, with a harmonic mean of 1.18. Their band comes within 0.02 eV of that edge at the zone-boundary point k = (0, 0, 1), where the gap counts as direct. Their density-of-states mass, with all bands and valleys, is 8.05 mₑ. Two bands meet at the edge."]}, "run_times": {"this_property": ["r²SCAN+rVV10 single point with band energies, 5 runs (5 atoms, 72 k-points): from 6 s (bands at 1 k-point) to 13 s (bands at 175 k-points) on 4 vCPUs (AMD EPYC), summing to 45 s.", "r²SCAN+rVV10 single point with band energies, 2 runs (5 atoms, 72 k-points, bands at 320 k-points): 6 to 12 s each on 16 vCPUs (AMD EPYC).", "BoltzTraP2, band interpolation and Boltzmann transport (5 atoms, 4 bands, 692 irreducible k-points): 20 s on 4 vCPUs (Intel Xeon).", "Together these used 9.1 vCPU-minutes."]}}